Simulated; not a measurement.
{"formula": "SrZnBe2F8", "space_group": "C2/m", "property": "effective masses", "method": {"name": "r²SCAN without spin–orbit coupling or phonons, as the bare bands' conductivity masses, averaged over each edge's carriers at 300 K", "program": "The DFT code and BoltzTraP2 26.3.1", "known_error": "We have no test on bands as narrow as its holes', whose masses depend strongly on the functional, and whose real carriers often hop as small polarons, while in our tests the electrons' masses of 12 semiconductors were 8% off HSE06's."}, "notes": ["A carrier's mass is the harmonic mean over directions.", "The distance to the next band is the least at one k-point, among the states within 0.1 eV of the edge.", "Values are capped at 50 mₑ. A heavier mass is only rough, and the interpolation's noise can make it far too light.", "Coordinates of k are in the reciprocal axes of the conventional cell.", "The remaining notes are on the crystal's structure and ground state.", "The gap of a halide in r²SCAN is typically 25 to 35% too narrow, by our tests."], "structure": {"cell": {"a": 7.822, "b": 5.291, "c": 7.295, "beta": 94.27}, "sites": [["Sr", "2a", 0, 0, 0], ["Zn", "2c", 0, 0, 0.5], ["Be", "4i", 0.3748, 0, 0.721], ["F", "4i", 0.2461, 0, 0.5546], ["F", "4i", 0.3018, 0, 0.9133], ["F", "8j", 0.0131, 0.2561, 0.2857]], "relaxed_in": "r²SCAN", "starting_structure": "a calculated one from the Alexandria database"}, "values": {"electron_mass_mₑ": 0.62, "electron_masses_by_direction_mₑ": {"along b": 0.6, "along [101]": 0.62, "at 4° from [10−1]": 0.63}, "electron_density_of_states_mass_mₑ": 0.61, "effective_density_of_conduction_states_at_300_K_per_cm3": 1.2e+19, "conduction_bottom_at": "Γ", "distance_to_the_next_conduction_band_eV": 2.13, "hole_mass_mₑ": 22, "hole_masses_by_direction_mₑ": {"along b": 11, "along a": 25, "normal to the ab plane": "over 50"}, "hole_density_of_states_mass_mₑ": 27, "effective_density_of_valence_states_at_300_K_per_cm3": 3.5e+21, "valence_top_at": "near k = (0.71, 0.39, 0.21)", "distance_to_the_next_valence_band_eV": 0.31}, "ground_state": {"method": "r²SCAN", "program": "dft", "energy_above_hull_meV_per_atom": 38, "magnetic_order": "none"}, "notes_on_the_results": {"notes": ["Holes, whose edge lies at a point near k = (0.71, 0.39, 0.21): 11.2 mₑ along b, 24.9 along a and 100 normal to the ab plane, with a harmonic mean of 21.6. Their density-of-states mass, with all bands and valleys, is 26.6 mₑ. At the edge's own wavevector, the next band lies 0.67 eV lower. Among the states within 0.1 eV of the edge, that vertical distance falls to about 0.31 eV."]}, "run_times": {"this_property": ["r²SCAN single point with band energies, 2 runs (12 atoms, 64 k-points): 4 s (bands at 1 k-point) and 8 s (bands at 105 k-points) on 4 vCPUs (AMD EPYC).", "r²SCAN single point with band energies, 4 runs (12 atoms, 64 k-points): from 5 s (bands at 147 k-points) to 12 s (bands at 320 k-points) on 16 vCPUs, summing to 39 s.", "BoltzTraP2, band interpolation and Boltzmann transport (12 atoms, 3 bands, 454 irreducible k-points): 9 s on 4 vCPUs (AMD EPYC).", "Together these used 12 vCPU-minutes."]}}